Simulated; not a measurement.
{"formula": "CrPSeS3", "space_group": "C2/m", "property": "orbital make-up of the electronic states", "method": {"name": "r²SCAN+rVV10, with Löwdin's projections of the states", "program": "our DFT code", "known_error": "In our tests on 61 crystals, our DFT code and VASP agreed within 0.05 eV on a centre and 1 point on a share nine times in ten, but another choice of orbitals often changes a share by 10 to 60% of itself, and typically moves a centre by 0.1 eV, or by 0.3 for an early metal's d and 0.7 for a metal's p."}, "notes": ["Our DFT code projects the states on free atoms' orbitals, made orthogonal by Löwdin's method, and our own script averages over energy, so counts and shares are approximate.", "A shell's centre is the mean energy of the middle 80% of its filled states, over all its element's atoms, and its marks are the means around their 10% and 90% points. Its count includes its share of the bonds, so a formally empty shell has one too.", "Energies are from the valence-band top, and states are counted down to −17 eV. A shell may have gaps between its marks, so its centre is a mean and needn't be a level. Weight in a distant band can pull a mark far out, and the centre too.", "The shares of the highest filled and the lowest empty state are means over any states that are degenerate with them. Those within 0.3 eV can differ, since a flatter band nearby can outweigh that state.", "The rest of the states lies in shells that aren't named, such as most elements' outer s, or in no orbital, as between the atoms. Most metals' empty p shells aren't projected on, so their neighbours' counts and shares take in part of that weight.", "These states are calculated without spin–orbit coupling, which would split Se 4p.", "The remaining notes are on the crystal's structure and ground state.", "Without a U, the gap in r²SCAN+rVV10 of a compound with moments on an open d shell can be several times too narrow.", "r²SCAN+rVV10 can choose the wrong magnetic order, or give one to a crystal that really has none."], "caution": "The crystal's structure or ground state is in some doubt; see the notes after the results.", "values": {"filled_shells": {"Cr 3d": {"electrons_per_atom": 4.7, "centre_eV": -2.02, "lower_mark_eV": -5.0, "upper_mark_eV": -0.6}, "P 3p": {"electrons_per_atom": 2.8, "centre_eV": null, "lower_mark_eV": null, "upper_mark_eV": -3.9}, "Se 4p": {"electrons_per_atom": 4.3, "centre_eV": -3.01, "lower_mark_eV": -6.0, "upper_mark_eV": -0.8}, "S 3p": {"electrons_per_atom": 4.5, "centre_eV": -2.91, "lower_mark_eV": -6.3, "upper_mark_eV": -0.7}}, "shares_within_0.3_eV_of_the_valence_band_top_percent": {"S 3p": 58, "Cr 3d": 24, "Se 4p": 13, "P 3p": 1, "the rest": 4}, "shares_within_0.3_eV_of_the_conduction_band_bottom_percent": {"Cr 3d": 46, "S 3p": 20, "Se 4p": 11, "P 3p": 4, "the rest": 19}, "shares_of_the_highest_filled_state_percent": {"S 3p": 75, "Cr 3d": 17, "Se 4p": 6, "the rest": 2}, "shares_of_the_lowest_empty_state_percent": {"Cr 3d": 39, "S 3p": 28, "Se 4p": 5, "P 3p": 2, "the rest": 27}}, "structure": {"cell": {"a": 11.005, "b": 7.405, "c": 6.162, "beta": 92.78}, "sites": [["Cr", "4g", 0, 0.2493, 0], ["P", "4i", 0.2059, 0, 0.8392], ["Se", "4i", 0.1304, 0, 0.1711], ["S", "4i", 0.394, 0, 0.8056], ["S", "8j", 0.135, 0.2298, 0.7072]], "relaxed_in": "r²SCAN+rVV10", "starting_structure": "a calculated one from the Open Quantum Materials Database"}, "ground_state": {"method": "r²SCAN+rVV10", "program": "our DFT code", "energy_above_hull_meV_per_atom": 3, "magnetic_order": "antiferromagnetic", "kind_of_order_is_decided_in_this_method": false}, "notes_on_the_results": {"notes": ["Part of P 3p lies far down, among the s bands, which pull its lower mark down to −13.5 eV, and can pull its centre too, which comes out at −7.75 eV, so neither is given as a value.", "The remaining notes are on the crystal's structure and ground state.", "The magnetic order is undecided, since the lowest states are too close to rank with confidence."]}, "run_times": {"this_property": ["Our DFT code, r²SCAN+rVV10 single point with density of states (24 atoms, 48 k-points, 405-point k-mesh for the density of states, spin-polarised): 80 s on 16 vCPUs (AMD EPYC)."]}}